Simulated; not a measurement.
{"formula": "ZrTiFe", "space_group": "Imma", "property": "magnetic ground state among collinear orders", "method": {"name": "r²SCAN", "program": "dft", "known_error": "On metals of V to Ni other than oxides and halides in our tests, it told rightly whether a magnet has a net moment or is an antiferromagnet in 82 of 96, made strong magnets' net moments 14% too large on average, and gave moments to 13 of 22 that have no magnetic order. Its competing phases and elements may have used any of our builds. Put on one zero, their energies agreed within 0.13 meV per atom in nine of ten, but about one magnetic run in fifty ended in another state."}, "notes": ["The moments are spins alone, and a site's is that within a sphere whose radius is about 0.4 of its atom's shortest bond.", "The polarisation is averaged over about 0.1 eV.", "Moments that are too large can reverse the polarisation's sign, as they do in iron.", "r²SCAN puts the magnetic metals Cr, Fe and Co too low in energy beside many of their compounds, so one that has been made can seem unstable, most of all where that element is among its competing phases.", "In our tests r²SCAN made most magnetic metals' net moments too large, a few by over half. A weak moment can be several times too large, and even a large one may not be real."], "caution": "Some of these results are doubtful; see the notes after them.", "structure": {"cell": {"a": 5.209, "b": 5.462, "c": 7.126}, "sites": [["Zr", "4e", 0, 0.25, 0.6178], ["Ti", "4a", 0, 0, 0], ["Fe", "4c", 0.25, 0.25, 0.25]], "relaxed_in": "r²SCAN", "starting_structure": "a calculated one from the Alexandria database"}, "values": {"magnetic_order": "ferrimagnetic", "kind_of_order_is_decided_in_this_method": true, "net_moment_μB_per_formula_unit": 0.21, "magnetisation_T": 0.048, "site_moments_μB": {"Zr": -0.43, "Ti": -0.71, "Fe": 2.17}, "spin_polarisation_at_fermi_level_percent": 34, "list_of_orders": [{"order": "parallel spins on Fe with Ti opposed", "energy_meV_per_magnetic_atom": 0}, {"order": "spins opposed in all of the Fe–Ti pairs at 2.59 Å, none of the Fe–Fe pairs at 2.60 Å and 1/4 at 4.49 Å (0.7 μB on only 3/4 of the Ti)", "energy_meV_per_magnetic_atom": 25}, {"order": "spins opposed in all of the Fe–Ti pairs at 2.59 Å, none of the Fe–Fe pairs at 2.60 Å and half at 4.49 Å (0.8 μB on only half of the Ti)", "energy_meV_per_magnetic_atom": 62}]}, "ground_state": {"method": "r²SCAN", "program": "dft", "energy_above_hull_meV_per_atom": 42}, "notes_on_the_results": {"notes": ["By their coarse meshes of k-points, the list's energies can be several meV off.", "This is the lowest state found from 17 collinear starts. The list's distances and energies, per Fe, are from rougher runs with fewer k-points, on the structure relaxed from parallel spins. With the two compared states relaxed and with the full k-points, the best other state of short period whose large spins aren't parallel (spins opposed in all of the Fe–Ti pairs at 2.59 Å, none of Fe–Fe at 2.60 Å and half at 4.49 Å) lies 55 meV per Fe higher. An order that turns over less often, as with two layers up and two down, or unevenly, as with one spin in four, lies closer to parallel spins, at +23 meV per Fe with the full k-points, but isn't counted as the best other state. The list leaves out further states, from +92 up."]}}